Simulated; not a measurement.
{"formula": "BAsSe4", "space_group": "I-4", "property": "electric field gradients and quadrupole couplings", "method": {"name": "r²SCAN+rVV10", "program": "dft", "known_error": "In our tests on 74 crystals, 83 quadrupole couplings of various elements lay typically 10% from the measured ones, and within 25% four times in five, though small ones can be far off."}, "notes": ["The gradients are for atoms at rest. Vzz is the tensor's principal value of largest size. A coupling is the size of eQVzz/h, for the isotope's tabulated quadrupole moment Q (Stone, IAEA, INDC(NDS)-0833, 2021)."], "caution": "Some of these results are doubtful; see the notes after them.", "structure": {"cell": {"a": 5.698, "c": 8.806}, "sites": [["B", "2a", 0, 0, 0], ["As", "2c", 0, 0.5, 0.25], ["Se", "8g", 0.2236, 0.2208, 0.113]], "relaxed_in": "r²SCAN+rVV10", "starting_structure": "a calculated one from the Open Quantum Materials Database"}, "values": {"sites": {"B": {"Vzz_1e21_V_per_m2": 0.16, "asymmetry": 0.0, "isotope": "11B", "quadrupole_coupling_size_MHz": 0.157, "highest_NQR_line_MHz": 0.079}, "As": {"Vzz_1e21_V_per_m2": 0.48, "asymmetry": 0.0, "Vzz_axis": "along c", "isotope": "75As", "quadrupole_coupling_size_MHz": 3.6, "highest_NQR_line_MHz": 1.8}, "Se": {"Vzz_1e21_V_per_m2": 46.7, "asymmetry": 0.9}}}, "ground_state": {"method": "r²SCAN+rVV10", "program": "dft", "energy_above_hull_meV_per_atom": 69, "magnetic_order": "none"}, "notes_on_the_results": {"notes": ["By Löwdin's projections, As's p orbital along the axis of Vzz holds 0.99 electrons, and the two across it 0.96 each on average. These counts move charge from anions to cations, so they compare only between sites with like neighbours, and to about 0.03 electron. In our tests an imbalance of under 0.2 electron followed the gradient poorly.", "Where the asymmetry is near 1, Vzz's sign and axis say little.", "The remaining notes are on the crystal's structure and ground state.", "At its size, the gap in r²SCAN+rVV10 is typically 20 to 40% too narrow, by our tests, and can be under half the real one."]}, "run_times": {"this_property": ["r²SCAN+rVV10 single point with electric field gradients (6 atoms, 300 k-points): 17 s on 4 vCPUs (AMD EPYC).", "r²SCAN+rVV10 single point (6 atoms, 300 k-points): 20 s on 4 vCPUs (AMD EPYC).", "Together these used 2.5 vCPU-minutes."]}}